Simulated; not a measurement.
{"formula": "Na3AgO2", "space_group": "Ibam", "property": "point defect", "of": {"defect": "interstitial H"}, "method": {"name": "DD-RSH-CAM supercell at one k-point, with the atoms held where r²SCAN left them after a search in PBEsol, and corrected for its size", "program": "VASP 6.6.1, with our DFT code for the band gap and the permittivities, and pydefect 0.10.1 for the correction"}, "notes": ["Charges from +1 to −1 were calculated, in a supercell of 60 atoms whose images lie 10.2 Å apart. There, at one mean-value k-point, away from Γ, VASP relaxed eleven defect structures with PBEsol, and then, with r²SCAN, the best at each charge that the defect held. A relaxation stops, often at its first step in the second functional, once it is predicted to gain under 4 meV more in the first or 8 meV in the second, and that gain is counted. One that runs out of steps may have up to 50 meV left. The size correction (after Kumagai and Oba) uses a static permittivity of 6.8 to 7.1 by axis.", "VASP then ran DD-RSH-CAM on four of the defect's structures and on the perfect cell, with the atoms held. Those are the states that were stable in r²SCAN or might become so, and the hybrid hasn't tested any other charge. The valence-band top is the perfect cell's highest level, moved by r²SCAN's step from its k-point to the true top, and the gap of 3.6 eV is DD-RSH-CAM's by our DFT code. DD-RSH-CAM's share of exact exchange falls from 100% at short range to 27% at long range, which is the inverse of the crystal's electronic permittivity, and is half way between at 0.4 Å.", "Only its likeliest places were calculated, so a lower one may have been missed. Only the nearest neighbours are listed, so longer bonds may be left out.", "In our tests on nine oxides of Zn, Cd or main-group metals, DD-RSH-CAM's gap was always wider than the measured one, by 0.7 eV on average. So this gap may be too wide, and levels may lie nearer one edge or both than is given.", "The remaining notes are on the crystal's structure and ground state.", "r²SCAN puts Cu's and Ag's filled d levels too high, so such a compound's gap is typically 0.8 to 1.5 eV too narrow, and can close."], "caution": "The crystal's structure or ground state is in some doubt; see the notes after the results.", "values": {"host_band_gap_eV": 3.58, "stable_charges": [1, 0, -1], "transition_levels": [{"charges": "+1/0", "above_valence_band_eV": 2.43, "below_conduction_band_eV": 1.15}, {"charges": "0/-1", "above_valence_band_eV": 3.02, "below_conduction_band_eV": 0.56}]}, "structure": {"cell": {"a": 5.432, "b": 10.843, "c": 5.882}, "sites": [["Na", "4a", 0, 0, 0.25], ["Na", "8g", 0, 0.2604, 0.25], ["Ag", "4d", 0.5, 0, 0], ["O", "8j", 0.2258, 0.1353, 0]], "relaxed_in": "r²SCAN", "starting_structure": "a measured one from the Crystallography Open Database"}, "ground_state": {"method": "r²SCAN", "program": "our DFT code", "energy_above_hull_meV_per_atom": 0, "magnetic_order": "none"}, "notes_on_the_results": {"notes": ["As the Fermi level rises through the gap, the defect's charge goes from +1 to 0, then −1. (+1/0) lies 2.43 eV above the valence-band top and 1.15 eV below the conduction-band bottom. (0/−1) lies 3.02 eV above the valence-band top and 0.56 eV below the conduction-band bottom.", "Counting from the valence-band top, the study from r²SCAN's energies, in HSE06's gap of 2.3 eV, has (+1/0) at 1.44 eV; (0/−1) at 1.99 eV. That puts (+1/0) 0.84 eV and (0/−1) 0.28 eV below HSE06's conduction-band bottom.", "At a charge of +1, it has 1 O at 0.98 Å. At a charge of 0, with one unpaired electron and 62% of the atoms' spin on one Ag and two O, it has 1 O at 1.00 Å. At a charge of −1, it has 1 O at 1.01 Å.", "In r²SCAN the lowest state at a charge of −1 came from the proton's own structure, and lies 0.13 eV below the best from the other starting structures. From +1 to that state the H stays bonded to O, and one Ag–O bond lengthens from 2.23 to 3.02 Å.", "The remaining notes are on the crystal's structure and ground state.", "Learned potentials relaxed some other structures of this formula and put them higher, and DFT didn't calculate them, so one may still be lower."], "on_the_method": {"known_error": "This sort of defect wasn't checked systematically, but donors' levels deeper than 0.1 eV were 0.4 eV from measured ones on average, and anion vacancies' 0.2 eV."}}, "run_times": {"this_property": ["Our DFT code, r²SCAN DFPT permittivity and Born charges with their ground state (12 atoms, 96 k-points, further k-points of its own for the field's response): 19 s on 16 vCPUs (AMD EPYC).", "Our DFT code, RPA@r²SCAN dielectric matrix at one q-point with its ground state (12 atoms, 4 k-points, 723 empty bands, 150 eV screening cutoff): 21 s on 16 vCPUs (Intel Xeon).", "Our DFT code, DD-RSH-CAM single point (12 atoms, 75 k-points): 47 s on 16 vCPUs (AMD EPYC).", "Our DFT code, DD-RSH-CAM's screened stand-in single point with band energies (12 atoms, 75 k-points, bands at 1 k-point): 51 s on 16 vCPUs (AMD EPYC).", "Our DFT code, r²SCAN single point (12 atoms, 72 k-points): 8 s on 4 vCPUs (AMD EPYC).", "Our DFT code, HSE06 single point with band energies (12 atoms, 75 k-points, bands at 1 k-point): 37 s on 16 vCPUs (AMD EPYC).", "Our DFT code, r²SCAN single point with band energies (12 atoms, 135 k-points, bands at 4 k-points): 12 s on 4 vCPUs (AMD EPYC).", "Our DFT code, r²SCAN DFPT Γ-point phonons, permittivity and Born charges with their ground state (12 atoms, 96 k-points, further k-points of its own for the field's response): 38 s on 16 vCPUs (AMD EPYC).", "pydefect, finite-size charge corrections, 15 runs: 2 to 3 s each on 4 vCPUs, summing to 32 s.", "Its runs, timed or not, include those on the perfect crystal, and the semilocal search for the defect's structures."]}}